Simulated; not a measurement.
{"formula": "Zr4Ga3Al", "space_group": "Pmm2", "property": "relaxed structure and formation energy", "method": {"name": "r²SCAN", "program": "dft", "known_error": "On alloys and other crystals with few anions or none in our tests, it missed measured formation enthalpies by 0.05 eV per atom and volumes by 1.5% on average. Its competing phases and elements may have used any of our builds. Put on one zero, their energies agreed within 0.13 meV per atom in nine of ten, but about one magnetic run in fifty ended in another state."}, "notes": ["A learned potential took the relaxation's first steps, and DFT finished it. No distortion of lower symmetry was looked for, except any that an order of spins or orbitals brings, so the crystal may be unstable against one.", "The hull is built from a list of measured and predicted phases of these elements, in the same method. Most of those were relaxed by a learned potential and then loosely by DFT, which in a few left the potential's cell as it was.", "In our tests the cohesive energies of 22 transition metals missed by 0.4 eV per atom on average, and a compound carries its elements' errors in proportion.", "The states at the Fermi level are averaged over about 0.1 eV.", "A label such as Zr1 counts that element's sites, in the structure's order.", "The formation energy is relative to ω-Zr (lower in r²SCAN than its usual form), α-Ga and fcc Al.", "Our list of phases has no other structure of this formula, so none was compared."], "values": {"formation_energy_eV_per_atom": -0.666, "energy_above_hull_meV_per_atom": 13, "cohesive_energy_eV_per_atom": 5.02, "band_gap_eV": 0.0, "states_at_fermi_level_per_eV_per_atom": 0.57, "unenhanced_sommerfeld_coefficient_mJ_per_K2_per_mol_of_atoms": 1.34, "density_g_per_cm3": 6.42, "volume_Å3_per_atom": 19.44, "magnetic_order": "none", "dimensions_of_bonding": 3, "is_polar": true, "nearest_neighbours_Å": {"Ga–Al": 2.52, "Ga–Ga": 2.53, "Zr–Ga": 2.82}, "neighbours": {"Zr1": "3 Ga (1 at 2.83 and 2 at 3.05 Å), 4 Al at 2.84 Å and 6 Zr (4 at 3.51 and 2 at 3.54 Å)", "Zr2": "7 Ga (4 at 2.82, 1 at 2.83 and 2 at 3.01 Å) and 6 Zr (2 at 3.50 and 4 at 3.52 Å)", "Zr3": "5 Ga (1 at 2.82 and 4 at 2.83 Å), 2 Al at 3.02 Å and 6 Zr (4 at 3.52 and 2 at 3.54 Å)", "Zr4": "6 Ga (4 at 2.83 and 2 at 3.02 Å), 1 Al at 2.87 Å and 6 Zr (2 at 3.50 and 4 at 3.51 Å)", "Ga1 and Ga3": "2 Ga at 2.53 Å (99° apart) and 7 Zr at 2.82 to 3.02 Å", "Ga2": "2 Al at 2.52 Å (99° apart) and 7 Zr (5 at 2.83 and 2 at 3.05 Å)", "Al": "2 Ga at 2.52 Å (99° apart) and 7 Zr (4 at 2.84, 1 at 2.87 and 2 at 3.02 Å)"}, "shortest_distances_of_other_pairs_Å": {"Al–Al": 3.84}, "lowest_mixture_of_other_formulas": [{"formula": "ZrGa", "space_group": "I4_1/amd", "share_of_atoms": 0.75, "formation_energy_eV_per_atom": -0.724, "structure_is_from": "the Materials Project"}, {"formula": "Zr6Al7", "space_group": "R-3m", "share_of_atoms": 0.163, "formation_energy_eV_per_atom": -0.558, "structure_is_by_analogy": true}, {"formula": "Zr4Al3", "space_group": "P6/mmm", "share_of_atoms": 0.087, "formation_energy_eV_per_atom": -0.512, "structure_is_from": "the Materials Project"}], "energy_above_that_mixture_meV_per_atom": 13}, "structure": {"cell": {"a": 3.842, "b": 3.943, "c": 10.267}, "sites": [["Zr", "1a", 0, 0, 0], ["Zr", "1b", 0, 0.5, 0.4978], ["Zr", "1c", 0.5, 0, 0.7108], ["Zr", "1d", 0.5, 0.5, 0.2129], ["Ga", "1a", 0, 0, 0.2761], ["Ga", "1b", 0, 0.5, 0.7736], ["Ga", "1c", 0.5, 0, 0.4361], ["Al", "1d", 0.5, 0.5, 0.9331]], "relaxed_in": "r²SCAN", "before_relaxation": {"source": "a calculated one from the Alexandria database", "space_group": "Pmm2", "cell": {"a": 3.87, "b": 3.943, "c": 10.317}, "sites": [["Zr", "1a", 0, 0, 0], ["Zr", "1b", 0, 0.5, 0.4982], ["Zr", "1c", 0.5, 0, 0.7101], ["Zr", "1d", 0.5, 0.5, 0.2117], ["Ga", "1a", 0, 0, 0.2749], ["Ga", "1b", 0, 0.5, 0.7733], ["Ga", "1c", 0.5, 0, 0.4361], ["Al", "1d", 0.5, 0.5, 0.9334]]}}, "notes_on_the_results": {"notes": ["The relaxed crystal is itself among the listed phases, one from Alexandria.", "No lower state came from starting with parallel or opposed spins."]}, "run_times": {"relaxation_and_ground_state": ["The learned potential PET-MAD, first guess at the structure, which DFT may not use (8 atoms): 14 s on 4 vCPUs (AMD EPYC).", "r²SCAN single point, 11 runs (8 atoms): from 10 s (200 k-points, light settings) to 29 s (616 k-points) on 4 vCPUs (AMD EPYC), summing to 4.2 min.", "r²SCAN relaxation, 2 runs (8 atoms): 13 s (240 k-points, 6 steps) and 17 s (616 k-points, 5 steps) on 16 vCPUs (AMD EPYC).", "r²SCAN single point with band energies (8 atoms, 288 k-points, bands at 261 k-points): 11 s on 16 vCPUs (AMD EPYC).", "Together these used 29 vCPU-minutes."]}}